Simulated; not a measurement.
{"formula": "C5H6OS2", "space_group": "P2_1/c", "property": "spin–orbit splittings at the band edges", "method": {"name": "r²SCAN with spin–orbit coupling", "program": "dft", "known_error": "In our tests on 11 semiconductors with no atom heavier than tellurium, r²SCAN's split-off energies were typically 5% under the measured ones (in Carrier and Wei, arXiv:cond-mat/0403409), while its gaps are usually too narrow, and its spin splittings have had only one test against measurement (Sakano et al., arXiv:1205.3005)."}, "notes": ["The bands, and so the gap, were made self-consistent with spin–orbit coupling, with no atom moved.", "The crystal has an inversion, which with time reversal keeps every level twofold, so no band's spins are split.", "Coordinates of k are in the reciprocal axes of the conventional cell.", "The remaining notes are on the crystal's structure and ground state.", "In a crystal of molecules, the gap in r²SCAN+rVV10 was typically 35 to 45% narrower than by G₀W₀ in our tests."], "structure": {"cell": {"a": 3.802, "b": 12.034, "c": 13.242, "beta": 89.87}, "sites": [["C", "4e", 0.0324, 0.1059, 0.0754], ["C", "4e", 0.0862, 0.1848, 0.5988], ["C", "4e", 0.0606, 0.648, 1.0002], ["C", "4e", 0.1268, 0.2095, 0.1307], ["C", "4e", 0.3778, 0.1671, 0.7794], ["H", "4e", 0.1009, 0.6246, 0.4952], ["H", "4e", 0.143, 0.1108, 0.4521], ["H", "4e", 0.139, 0.5529, 0.3788], ["H", "4e", 0.1756, 0.7173, 0.0414], ["H", "4e", 0.2672, 0.0572, 0.0581], ["H", "4e", 0.2646, 0.5851, 0.989], ["O", "4e", 0.4902, 0.6339, 0.6429], ["S", "4e", 0.2264, 0.0802, 0.6808], ["S", "4e", 0.3088, 0.1913, 0.2502]], "relaxed_in": "r²SCAN+rVV10", "starting_structure": "a measured one from the Crystallography Open Database"}, "values": {"r²SCAN_gap_without_the_coupling_eV": 3.37, "r²SCAN_gap_with_the_coupling_eV": 3.37, "valence_top_at": "near k = (0.25, 0, 0)", "conduction_bottom_at": "near k = (0.48, 0, 0.37)", "valence_spin_splitting_meV": 0, "valence_spin_splitting_coefficient_α_eV_Å": 0, "conduction_spin_splitting_meV": 0, "conduction_spin_splitting_coefficient_α_eV_Å": 0}, "ground_state": {"method": "r²SCAN+rVV10", "program": "dft", "energy_above_hull_meV_per_atom": 149, "magnetic_order": "none"}, "notes_on_the_results": {"notes": ["Without the coupling, neither edge is a threefold level that lies clear of the other bands, so no split-off energy is given.", "The remaining notes are on the crystal's structure and ground state.", "Its volume ends 5% smaller than in the measured structure from which it began. The calculation leaves out thermal and zero-point expansion."]}, "run_times": {"this_property": ["r²SCAN single point, 2 runs (56 atoms): 7 s (20 k-points) and 16 s (72 k-points) on 16 vCPUs (AMD EPYC).", "r²SCAN single point with band energies, 3 runs (56 atoms, 20 k-points): from 12 s (bands at 20 k-points) to 25 s (bands at 32 k-points) on 16 vCPUs, summing to 60 s.", "r²SCAN+SOC single point with band energies (56 atoms, 20 k-points, with a search for the band edges over many further k-points): 23 s on 16 vCPUs (Intel Xeon).", "Together these used 28 vCPU-minutes."]}}